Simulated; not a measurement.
{"material": "amorphous Nb₂O₅", "defect": "interstitial Na", "method": "These results are calculated by density functional theory, in the hybrid HSE06 unless a key names another functional. The film is modelled by 6 periodic cells, with no surface, which were chosen from 8 for a low energy and a wide gap. First the learned potential PET-MAD-S 1.6 quenched them from the melt at about 60 K/ps, with springs to keep hot anions from pairing. r²SCAN then aged each by keeping whichever of over 100 local disturbances lowered it, and r²SCAN+rVV10 relaxed it to zero stress. Plain r²SCAN then relaxed its atoms once more. Each site is a random hollow of a cell. The film only relaxes about the defect, and isn't melted or annealed with it, so an impurity that was there during growth may be bonded otherwise. The search can move the defect by a bond or more, and to another place at each charge. Our plane-wave PAW DFT code relaxed each charge at fixed volume and spin, first in r²SCAN (500 eV) from distorted starts and from the neighbouring charges' structures, and then in HSE06 (450 eV) from the best of those, at Γ. Spin–orbit coupling and zero-point motion are left out. Charged cells have Kumagai and Oba's correction, and vertical levels that of Gake et al., both in our own code, with the film's dielectric constants from perturbation theory in r²SCAN, at Γ in one to three of its cells.", "known_error": "In our tests, mostly on vacancies, H and main-group guests in oxides and nitrides, a site's thermodynamic level in HSE06 moved by 0.05 eV in VASP at the same structures (root mean square), by 0.2 in a cell four times as large, and by 0.2 with 60% more starts, which moved a mean of six sites by 0.1. Most hardly moved, and a few by 1 eV or more. Those starts moved HSE06's vertical levels by 0.4 eV, and formation energies in both HSE06 and r²SCAN by 0.2, apart from two sites in Si₃N₄. Where we compared them, HSE06's gaps of such cells lay from about 1.5 eV under measured ones (SiO₂ and AlN) to about 1 over (Nb₂O₅), so whether a level near an edge is in a real film's gap isn't settled.", "check_against_measurements": "In HSE06, eleven vertical levels in amorphous oxides were 0.9 eV from measured absorption, photoemission and detrapping energies (root mean square), which misses our bar of 0.6, though an absorption also has the attraction that these leave out. The error in a change was 1.2 eV, against 2.1 for predicting none. HSE06's thermodynamic levels in two silicate glasses failed against redox potentials in melts: under 80% of pairs were in order, and changes were worse than predicting none. A melt compensates each charge and these cells don't, and the errors follow the defect's charge, by about 1 eV for each unit.", "warnings": ["Some of these results are doubtful; see the notes after them."], "definitions": "A level is the Fermi level at which two relaxed charges are equal in energy, whatever barrier lies between them. A vertical level keeps the atoms of its first charge, and has no attraction between electron and hole. Each method's edges are its own highest filled and lowest empty levels of the same cell with nothing added. They can be tail states, and they and the film's own traps can lie on the miscoordinated atoms that a fast quench leaves. U is the level at which a charge gains an electron less that at which it loses one. It is given only at sites where every carrier is on or beside the defect, and the spin on the Na changes in both steps with no bond between anions made or broken, so its mean needn't be the difference of the mean levels. A carrier counts as spread if under about half of it lies in a sphere of 15 atoms' volume. So small a cell can't hold a shallow, hydrogen-like state. A state with no unpaired electron is spin-restricted. Each method has its own state of each charge, which is the lowest that it found, except that one with a spread carrier has to be 0.7 eV lower to count, and one with a carrier trapped elsewhere 0.5 eV. Charges that weren't tried can be lower, as the film itself can trap further carriers. A bond is any contact within 0.45 Å of the covalent radii's sum that no third atom bridges at over 80°. Formation energies have the Fermi level at the method's own valence edge, and exchange atoms with bcc Na. They leave out what the glass itself gained, where undoing the defect shows a gain. If the Na held all the change, its formal valence would be the charge. An atom's spin or share is that in its Voronoi cell.", "charges_tried": ["+1", "0"], "site": "2 of 6", "place_angstrom": [2.17, 0.99, 3.76], "the_host_cells_atoms_by_number_of_bonds_in_r2scan": {"Nb": {"4": 1, "5": 5, "6": 20, "7": 4}, "O": {"2": 50, "3": 23, "4": 2}}, "structure_before_relaxing_made_from_the_r2scan_host": {"lattice_angstrom": [[11.391, -0.51, 0.042], [-0.488, 11.584, 0.526], [0.043, 0.534, 10.915]], "positions_angstrom": {"Nb1": [5.26, 10.96, 2.83], "Nb2": [8.76, 9.0, 11.28], "Nb3": [1.95, 8.01, 8.81], "Nb4": [6.69, 5.4, 1.23], "Nb5": [4.83, 7.76, 6.17], "Nb6": [0.37, 0.76, 4.22], "Nb7": [-0.12, 10.13, 8.88], "Nb8": [10.24, 8.6, 3.94], "Nb9": [6.65, 6.08, 8.39], "Nb10": [3.52, 9.68, 0.13], "Nb11": [10.43, 5.07, 1.25], "Nb12": [1.67, 3.04, 1.54], "Nb13": [6.79, 10.19, 5.58], "Nb14": [8.67, 8.37, 7.57], "Nb15": [6.38, 10.34, 8.86], "Nb16": [2.92, 10.44, 4.98], "Nb17": [6.58, 2.56, 7.84], "Nb18": [9.64, 4.57, 8.52], "Nb19": [7.45, 6.84, 4.54], "Nb20": [3.63, 2.32, 9.85], "Nb21": [2.87, 5.06, 4.37], "Nb22": [8.82, 2.01, 4.93], "Nb23": [0.56, 8.46, 0.79], "Nb24": [5.5, 2.83, 3.35], "Nb25": [8.36, 11.47, 2.32], "Nb26": [11.1, 1.34, 9.71], "Nb27": [10.67, 5.27, 5.07], "Nb28": [3.59, 5.12, 7.64], "Nb29": [3.33, 1.75, 6.16], "Nb30": [3.07, 6.44, 1.17], "O31": [2.12, 3.67, 3.23], "O32": [10.57, 5.36, 3.07], "O33": [6.5, 6.59, 6.31], "O34": [5.41, 2.52, 9.53], "O35": [3.23, 4.17, 9.18], "O36": [8.13, 2.49, 6.68], "O37": [4.93, 9.71, 1.4], "O38": [3.04, 1.72, 8.12], "O39": [1.25, 2.47, 10.36], "O40": [4.11, 1.92, 4.41], "O41": [6.8, 0.62, 8.24], "O42": [-0.38, 12.03, 8.93], "O43": [7.72, 4.2, 8.6], "O44": [3.11, 11.46, 6.59], "O45": [9.39, 8.85, 9.34], "O46": [6.4, 5.88, 10.19], "O47": [10.06, 7.05, 0.84], "O48": [3.05, 3.86, 6.32], "O49": [1.02, 10.76, 4.89], "O50": [2.6, 4.69, 0.88], "O51": [3.16, 7.76, 10.23], "O52": [10.87, 7.31, 5.12], "O53": [7.07, 10.4, 3.59], "O54": [5.46, 1.19, 2.3], "O55": [9.95, 3.49, 4.77], "O56": [3.2, 8.7, 5.53], "O57": [7.1, 2.83, 4.18], "O58": [0.13, 9.07, 2.55], "O59": [0.27, 8.11, 9.55], "O60": [9.91, 10.48, 4.14], "O61": [1.52, 9.55, 7.83], "O62": [5.31, 2.24, 6.65], "O63": [1.63, 9.46, -0.65], "O64": [8.53, 4.79, 1.21], "O65": [10.33, 0.9, 5.34], "O66": [8.23, 8.64, 5.63], "O67": [2.51, 8.48, 1.42], "O68": [8.92, 9.64, 1.8], "O69": [7.43, 10.2, 10.33], "O70": [8.78, 7.67, 3.35], "O71": [0.76, 1.55, 2.6], "O72": [7.28, 0.09, 0.97], "O73": [0.87, 6.56, 0.96], "O74": [1.09, 5.4, 5.1], "O75": [6.99, 8.11, 8.61], "O76": [4.61, 4.4, 3.96], "O77": [5.0, 10.75, 4.81], "O78": [10.25, 2.72, 8.81], "O79": [8.63, 6.44, 7.97], "O80": [8.7, 5.75, 5.27], "O81": [7.81, 10.2, 7.48], "O82": [2.1, 6.42, 7.87], "O83": [5.89, 3.76, 1.67], "O84": [7.66, 0.34, 5.22], "O85": [1.57, 1.62, 5.44], "O86": [11.38, 3.4, 1.16], "O87": [4.6, 9.93, 9.5], "O88": [5.85, 8.23, 4.63], "O89": [6.75, 5.88, 3.15], "O90": [10.29, 5.29, 10.01], "O91": [3.28, 10.69, 3.16], "O92": [3.26, 12.01, 11.03], "O93": [10.66, 4.99, 7.04], "O94": [3.22, 2.21, 0.83], "O95": [5.49, 4.56, 7.73], "O96": [4.72, 6.9, 8.0], "O97": [9.01, 1.27, 3.03], "O98": [2.77, 6.39, 3.11], "O99": [7.49, 7.8, 11.74], "O100": [4.89, 6.36, 1.27], "O101": [3.78, 6.2, 5.74], "O102": [10.0, 0.47, 0.26], "O103": [10.79, 9.83, 10.94], "O104": [10.41, 9.2, 7.25], "O105": [5.49, 9.49, 6.96], "Na106": [2.17, 0.99, 3.76]}}, "gap_in_hse06_ev": 4.24, "gap_in_r2scan_ev": 3.14, "levels": [{"charges": "+1/0", "above_valence_edge_in_hse06_ev": 3.9, "below_conduction_edge_in_hse06_ev": 0.34, "above_valence_edge_in_r2scan_ev": 3.09, "notes_on_hse06": ["Here a carrier lies mainly on the film's atoms beyond the defect's first neighbours at charge 0, in a trap that the film has anyway or that the defect made."]}], "states_in_hse06": [{"charge": "+1", "unpaired_electrons": 0, "lowest_of_the_charges_tried_at_fermi_levels": "below 3.90 eV", "formation_energy_in_r2scan_ev": -4.66, "correction_included_in_hse06_ev": 0.16, "bonds_of_the_added_Na": "O at 2.25, O at 2.34, O at 2.42, O at 2.44, O at 2.70 Å", "unpaired_electrons_tried_in_either_method": [0], "starts": {"HSE06": 1, "r²SCAN": 7}, "largest_force_ev_per_angstrom": 0.017, "relaxed_positions_of_atoms_that_moved_over_0.15_angstrom": {"Nb12": [1.65, 3.18, 1.65], "Nb26": [10.97, 1.26, 9.53], "O39": [1.2, 2.2, 10.01], "O42": [-0.57, 11.91, 8.79], "O49": [1.16, 10.84, 4.84], "O52": [10.92, 7.28, 4.97], "O58": [0.2, 9.21, 2.44], "O60": [10.04, 10.36, 4.33], "O94": [2.91, 2.1, 0.8], "O104": [10.38, 9.03, 7.26], "Na106": [2.05, -0.08, 1.5]}}, {"charge": "0", "unpaired_electrons": 1, "carriers": "some trapped elsewhere in the film", "lowest_of_the_charges_tried_at_fermi_levels": "above 3.90 eV", "formation_energy_in_r2scan_ev": -1.58, "bonds_of_the_added_Na": "O at 2.24, O at 2.34, O at 2.43, O at 2.45, O at 2.67 Å", "atoms_with_most_spin": [{"atom": "Nb17", "spin": 0.61, "from_the_added_atom_angstrom": 6.7, "bonds": "O at 1.77, O at 2.02, O at 2.07, O at 2.08, O at 2.13, O at 2.35 Å"}], "unpaired_electrons_tried_in_either_method": [1], "starts": {"HSE06": 2, "r²SCAN": 15}, "largest_force_ev_per_angstrom": 0.021, "relaxed_positions_of_atoms_that_moved_over_0.15_angstrom": {"Nb8": [10.26, 8.58, 3.79], "Nb12": [1.62, 3.16, 1.68], "Nb20": [3.47, 2.29, 9.8], "Nb26": [10.96, 1.25, 9.51], "O34": [5.24, 2.48, 9.55], "O39": [1.17, 2.21, 10.05], "O42": [-0.55, 11.9, 8.78], "O49": [1.18, 10.85, 4.84], "O52": [10.88, 7.3, 4.91], "O58": [0.22, 9.21, 2.42], "O60": [10.06, 10.34, 4.36], "O92": [3.13, 11.96, 11.09], "O94": [2.9, 2.1, 0.83], "O102": [9.91, 0.46, 0.12], "O104": [10.39, 9.02, 7.26], "Na106": [2.04, -0.09, 1.53]}}], "notes_on_the_results": {"warnings": ["A later check found that this learned potential's quench tends to leave Nb₂O₅ too open. We haven't tested how that affects the defects."]}}